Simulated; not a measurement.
{"material": "amorphous SiO₂/largely crystalline HfO₂ with an oxide layer of 50% P and 50% Zr", "family": "dipole layers between amorphous silica and largely crystalline hafnia", "design": {"dopant": "Zr", "codopant": "P", "share": 50}, "added_cations_1e14_per_cm2": {"P": 3.63, "Zr": 3.63}, "method": "Learned potentials made this structure. NEP89 quenched the two films, and PET-MAD relaxed them, and then, with every mass set to 25 u, melted the middle of the stack at 5000 K, held it at 3200 K for 4.5 ps, cooled it to 1400 K in 9 ps and then to 100 K, and relaxed it. r²SCAN at 500 eV (PAW, Γ point, dipole correction) then relaxed it for up to 12 steps, towards 0.12 eV/Å. Atoms tagged 0 stayed where the potentials put them, and those tagged 2 moved as one body. The undoped stacks' and crystalline oxides' values were calculated beforehand in the DFT code, with the same PAW files. A threshold shift is the vacuum step of a blank, which is the same stack with a layer of HfO₂, less this stack's. In trials with P alone, no chain of bonds joined the silica to the hafnia in 3 of 16 cells. The shift of such a cell is that of two separate faces with the oxide between them, and not of a bonded gate stack.", "check_against_measurements": "This method missed its check: for six elements, differences between mean shifts were 0.32 V off, where 0.25 was allowed and predicting no change gives 0.44. That supports a large change's direction, and not its size. The other quantities are unchecked. No measured shift was compared for P. No measured shift was compared for Zr.", "limits": "There is no silicon channel, gate metal or fixed charge, and the layer was put at the interface by hand. The potentials have no explicit long-range electrostatics. PET-MAD's energies favour large dipoles more than r²SCAN's do, so it probably exaggerates differences between layers. The slab's free faces can set its gap. The melt's height is fixed by an assumed volume for each oxide, which the added thickness mostly repeats.", "note": "This is one small glass. Its step scatters from glass to glass by 0.6 to 1.2 V, depending on the layer, so only the mean of many is a prediction. A state's shares are as the DFT code divides it among the atoms, and another division would give other shares.", "zero_of_the_shifts": "The blank only adds HfO₂ to HfO₂, which should shift nothing, yet its vacuum step lies 0.26 ± 0.05 V from that of the stack with no layer, for an unknown cause. So the zero of these shifts is unsure by about that much, and those from the blank were mostly more negative than the measured ones.", "threshold_shift_of_all_cells_V": {"mean": -0.347, "standard_error": 0.082, "cells": 127, "mean_from_the_stack_with_no_layer": -0.082}, "r2SCAN": {"vacuum_step_hafnia_less_silica_eV": -0.346, "slab_gap_eV": 4.478, "highest_filled_state_shares": {"O": 0.95, "Si": 0.0, "Hf": 0.05, "Zr": 0.0, "P": 0.0}, "lowest_empty_state_shares": {"O": 0.69, "Si": 0.27, "Hf": 0.0, "Zr": 0.02, "P": 0.01}, "threshold_shift_V": -0.45, "largest_force_left_eV_per_angstrom": 0.064, "dopants": {"P": {"effective_coordination_number": 3.97, "oxygen_bond_angstrom": 1.54, "share_of_its_oxygens_on_Si": 0.19, "share_of_its_oxygens_on_Hf": 0.56}, "Zr": {"effective_coordination_number": 4.72, "oxygen_bond_angstrom": 2.04, "share_of_its_oxygens_on_Si": 0.06, "share_of_its_oxygens_on_Hf": 0.61}}, "Si_O_Si_bridges": 46, "oxygens_on_one_Si": 4, "O_O_bonds": 0}, "structure_from_the_learned_potentials": {"cell_angstrom": [10.5, 10.5, 30.0], "elements": "O Si O O Si O O O Si O O O Si Si O O Si O O Si Si Si O O O O O O O Si Si O O Si O Si Si O Si O O O O O O O Si O O Si O Si O Si O Si O O O Si O O O Si O O Si Si O O O O O O Hf O O Hf O Hf O Hf O O Hf O O O O O O Hf O O Hf Hf O O Hf O Hf O O O O O O Hf Hf Hf O Hf O Hf Hf O Hf O O O O Hf O O O Hf Hf O O Hf O O O Hf O O Hf O O O Hf O O O O Zr P O O O O O O O O O O O O O P P O O Zr O Zr Zr P O", "tags": "11101001111001111000000001101101110011010000100011111010011010010000101122212222121121212211212111112211211111222112112211221221122212111222122111111111111111111111111111", "positions_angstrom": [[0.467, 8.461, 12.503], [9.751, 9.464, 12.123], [5.964, 6.146, 9.284], [5.727, 4.44, 7.447], [4.349, 8.401, 11.746], [9.86, 3.636, 6.047], [4.069, 10.345, 7.785], [7.631, 7.761, 10.549], [0.794, 1.56, 11.982], [6.836, 3.749, 9.73], [5.767, 8.019, 12.442], [3.89, 1.062, 5.443], [5.192, 7.603, 6.231], [6.491, 2.095, 12.569], [0.807, 4.789, 10.194], [3.211, 5.75, 9.278], [1.601, 6.015, 9.396], [2.062, 2.992, 5.796], [9.553, 6.292, 6.205], [6.739, 4.906, 8.604], [4.602, 10.347, 6.24], [10.162, 10.208, 6.673], [0.714, 2.523, 7.983], [4.682, 3.587, 5.359], [3.867, 2.398, 7.701], [8.361, 8.838, 12.791], [2.306, 1.167, 12.413], [0.279, 1.008, 5.875], [8.736, 2.048, 9.136], [8.513, 8.654, 9.504], [3.622, 2.554, 6.082], [1.411, 7.3, 10.381], [4.877, 2.061, 12.232], [7.318, 7.736, 12.136], [6.201, 0.14, 6.408], [4.479, 6.776, 9.074], [1.519, 7.341, 12.008], [0.608, 1.502, 10.383], [4.22, 1.172, 8.727], [3.432, 1.205, 10.108], [7.399, 4.626, 5.471], [4.439, 8.884, 5.533], [8.222, 4.952, 7.918], [5.248, 6.187, 5.436], [5.866, 1.402, 9.067], [1.017, 6.368, 7.912], [5.783, 4.693, 5.854], [9.318, 7.638, 8.54], [1.068, 5.851, 12.548], [0.357, 4.607, 11.769], [4.263, 9.999, 11.903], [3.753, 1.007, 11.699], [10.209, 0.475, 12.593], [8.778, 4.847, 6.371], [6.844, 1.092, 13.742], [7.301, 9.563, 6.91], [8.658, 9.953, 6.132], [0.648, 3.136, 12.38], [3.043, 7.704, 12.441], [10.303, 7.266, 7.296], [7.302, 1.651, 11.24], [10.142, 0.188, 8.227], [4.367, 7.405, 7.601], [7.188, 2.157, 9.702], [7.586, 9.566, 8.513], [0.325, 8.695, 6.642], [10.347, 1.604, 8.994], [0.586, 2.57, 6.367], [9.206, 4.693, 11.972], [6.732, 8.081, 6.508], [9.465, 9.509, 10.519], [4.372, 7.956, 10.188], [8.786, 9.473, 22.627], [5.287, 6.75, 22.826], [1.787, 8.224, 24.212], [8.414, 7.809, 19.418], [3.528, 1.829, 24.636], [0.033, 0.388, 23.106], [5.28, 4.221, 22.629], [0.033, 5.637, 23.113], [7.054, 2.808, 20.44], [5.289, 8.224, 24.216], [6.983, 5.385, 20.793], [1.657, 0.846, 19.303], [7.034, 0.386, 23.113], [9.337, 9.361, 15.46], [7.032, 1.826, 24.641], [5.227, 0.252, 19.087], [0.037, 9.52, 24.579], [1.784, 6.75, 22.824], [7.491, 6.213, 12.764], [8.804, 4.013, 20.406], [1.783, 1.5, 22.82], [0.246, 8.228, 20.236], [8.781, 2.973, 24.217], [1.783, 9.589, 20.473], [2.496, 8.784, 18.684], [4.729, 8.62, 15.584], [5.156, 9.43, 20.6], [3.372, 0.663, 17.201], [1.781, 2.972, 24.213], [7.04, 9.52, 24.589], [1.796, 6.03, 19.402], [0.04, 2.967, 20.072], [3.536, 7.08, 24.636], [5.6, 7.732, 19.711], [5.095, 6.002, 15.7], [5.267, 4.004, 20.425], [10.443, 1.577, 18.484], [3.609, 6.932, 19.465], [0.033, 1.825, 24.637], [3.534, 5.637, 23.111], [8.786, 6.751, 22.825], [5.094, 4.259, 16.929], [1.787, 4.271, 20.508], [8.783, 1.503, 22.824], [10.417, 6.697, 18.932], [3.553, 2.922, 20.655], [3.539, 9.522, 24.587], [0.038, 7.078, 24.64], [7.03, 0.58, 17.017], [8.972, 9.409, 20.514], [5.292, 9.471, 22.631], [5.284, 1.499, 22.827], [8.58, 2.743, 18.205], [8.788, 8.224, 24.214], [7.034, 5.636, 23.114], [10.466, 5.34, 20.998], [0.143, 10.376, 17.32], [3.534, 0.386, 23.11], [7.024, 4.268, 24.59], [1.79, 9.471, 22.626], [0.772, 5.118, 17.296], [5.281, 2.974, 24.215], [7.049, 10.323, 20.901], [0.039, 0.091, 21.09], [3.568, 1.511, 19.095], [8.775, 4.223, 22.632], [7.038, 7.076, 24.641], [1.781, 4.221, 22.63], [7.018, 6.45, 18.883], [0.026, 4.268, 24.586], [3.53, 4.271, 24.587], [3.619, 5.423, 21.003], [3.416, 8.245, 20.949], [8.146, 3.638, 16.341], [5.153, 7.37, 16.386], [8.953, 1.989, 15.473], [4.978, 5.356, 18.84], [6.994, 3.717, 12.798], [6.316, 3.145, 15.85], [0.794, 2.671, 16.915], [8.906, 5.368, 18.928], [10.268, 7.864, 17.277], [3.951, 7.355, 17.414], [2.99, 4.057, 16.418], [2.295, 3.478, 18.64], [8.581, 4.731, 14.47], [5.198, 2.817, 18.53], [8.854, 0.377, 19.143], [1.685, 3.905, 17.23], [8.077, 4.803, 13.057], [1.369, 8.974, 15.724], [3.543, 0.261, 20.94], [7.022, 1.281, 18.92], [6.99, 4.99, 17.392], [3.069, 9.327, 16.821], [7.912, 0.418, 15.33], [10.498, 9.137, 16.439], [6.463, 7.571, 17.137]]}, "structure_after_r2SCAN": {"cell_angstrom": [10.5, 10.5, 30.0], "elements": "O Si O O Si O O O Si O O O Si Si O O Si O O Si Si Si O O O O O O O Si Si O O Si O Si Si O Si O O O O O O O Si O O Si O Si O Si O Si O O O Si O O O Si O O Si Si O O O O O O Hf O O Hf O Hf O Hf O O Hf O O O O O O Hf O O Hf Hf O O Hf O Hf O O O O O O Hf Hf Hf O Hf O Hf Hf O Hf O O O O Hf O O O Hf Hf O O Hf O O O Hf O O Hf O O O Hf O O O O Zr P O O O O O O O O O O O O O P P O O Zr O Zr Zr P O", "tags": "11101001111001111000000001101101110011010000100011111010011010010000101122212222121121212211212111112211211111222112112211221221122212111222122111111111111111111111111111", "positions_angstrom": [[0.464, 8.494, 12.49], [9.732, 9.48, 12.13], [5.961, 6.142, 9.28], [5.727, 4.44, 7.447], [4.296, 8.425, 11.73], [9.86, 3.636, 6.047], [4.069, 10.345, 7.785], [7.584, 7.804, 10.506], [0.745, 1.599, 11.982], [6.827, 3.74, 9.712], [5.728, 8.105, 12.412], [3.89, 1.062, 5.443], [5.192, 7.603, 6.231], [6.474, 2.156, 12.537], [0.821, 4.784, 10.157], [3.214, 5.751, 9.271], [1.607, 6.023, 9.392], [2.062, 2.992, 5.796], [9.553, 6.292, 6.205], [6.739, 4.906, 8.604], [4.602, 10.347, 6.24], [10.162, 10.208, 6.673], [0.714, 2.523, 7.983], [4.682, 3.587, 5.359], [3.867, 2.398, 7.701], [8.338, 8.843, 12.76], [2.27, 1.265, 12.406], [0.279, 1.008, 5.875], [8.733, 2.045, 9.118], [8.519, 8.666, 9.5], [3.622, 2.554, 6.082], [1.388, 7.307, 10.364], [4.861, 2.078, 12.206], [7.265, 7.797, 12.088], [6.201, 0.14, 6.408], [4.479, 6.776, 9.074], [1.482, 7.349, 11.995], [0.601, 1.503, 10.378], [4.22, 1.172, 8.727], [3.418, 1.231, 10.094], [7.399, 4.626, 5.471], [4.439, 8.884, 5.533], [8.222, 4.952, 7.918], [5.248, 6.187, 5.436], [5.864, 1.393, 9.055], [1.017, 6.368, 7.912], [5.783, 4.693, 5.854], [9.318, 7.638, 8.54], [0.984, 5.87, 12.514], [0.296, 4.636, 11.706], [4.143, 10.016, 11.883], [3.709, 1.046, 11.692], [10.168, 0.505, 12.578], [8.778, 4.847, 6.371], [6.853, 1.224, 13.747], [7.301, 9.563, 6.91], [8.658, 9.953, 6.132], [0.521, 3.17, 12.345], [3.016, 7.676, 12.416], [10.303, 7.266, 7.296], [7.287, 1.657, 11.227], [10.142, 0.188, 8.227], [4.367, 7.405, 7.601], [7.186, 2.15, 9.688], [7.586, 9.566, 8.513], [0.325, 8.695, 6.642], [10.347, 1.604, 8.994], [0.586, 2.57, 6.367], [9.136, 4.777, 11.749], [6.732, 8.081, 6.508], [9.472, 9.509, 10.515], [4.356, 7.965, 10.174], [8.975, 9.986, 22.387], [5.475, 7.264, 22.586], [1.976, 8.738, 23.972], [8.606, 8.31, 19.165], [3.717, 2.342, 24.396], [0.222, 0.901, 22.866], [5.468, 4.734, 22.39], [0.222, 6.15, 22.873], [7.232, 3.331, 20.26], [5.478, 8.737, 23.977], [7.169, 5.905, 20.536], [1.833, 1.33, 19.034], [7.223, 0.9, 22.873], [9.554, 9.722, 15.191], [7.221, 2.339, 24.401], [5.392, 0.757, 18.884], [0.225, 10.033, 24.339], [1.973, 7.263, 22.584], [7.378, 6.242, 12.612], [8.989, 4.526, 20.162], [1.972, 2.014, 22.58], [0.442, 8.74, 19.974], [8.969, 3.486, 23.977], [1.97, 10.091, 20.233], [2.725, 9.307, 18.432], [4.932, 9.078, 15.3], [5.328, 9.92, 20.37], [3.583, 1.194, 16.962], [1.97, 3.485, 23.974], [7.228, 10.033, 24.35], [1.998, 6.53, 19.172], [0.243, 3.487, 19.839], [3.725, 7.593, 24.396], [5.79, 8.242, 19.454], [5.27, 6.461, 15.451], [5.441, 4.525, 20.206], [10.616, 2.071, 18.264], [3.802, 7.442, 19.214], [0.222, 2.338, 24.397], [3.723, 6.15, 22.871], [8.974, 7.264, 22.585], [5.254, 4.726, 16.722], [1.978, 4.773, 20.267], [8.972, 2.016, 22.584], [10.615, 7.172, 18.707], [3.722, 3.436, 20.433], [3.727, 10.036, 24.348], [0.226, 7.591, 24.4], [7.212, 0.995, 16.946], [9.175, 9.893, 20.289], [5.48, 9.984, 22.391], [5.473, 2.012, 22.587], [8.752, 3.234, 18.053], [8.976, 8.737, 23.974], [7.222, 6.149, 22.874], [10.643, 5.867, 20.742], [0.206, 10.887, 17.04], [3.722, 0.9, 22.87], [7.213, 4.782, 24.351], [1.979, 9.985, 22.387], [0.964, 5.62, 17.077], [5.469, 3.488, 23.976], [7.231, 10.837, 20.654], [0.238, 0.59, 20.853], [3.746, 2.015, 18.874], [8.964, 4.736, 22.393], [7.227, 7.59, 24.402], [1.97, 4.734, 22.39], [7.208, 6.953, 18.624], [0.215, 4.782, 24.347], [3.718, 4.785, 24.348], [3.824, 5.943, 20.762], [3.6, 8.748, 20.704], [8.277, 4.017, 16.172], [5.335, 7.832, 16.118], [9.07, 2.34, 15.326], [5.154, 5.86, 18.596], [6.991, 3.776, 12.706], [6.444, 3.559, 15.674], [0.95, 3.182, 16.687], [9.088, 5.866, 18.673], [10.525, 8.353, 17.057], [4.147, 7.85, 17.153], [3.153, 4.543, 16.166], [2.488, 3.977, 18.397], [8.693, 4.914, 14.238], [5.383, 3.32, 18.344], [9.06, 0.886, 18.967], [1.86, 4.401, 16.994], [8.057, 4.886, 12.886], [1.594, 9.524, 15.515], [3.714, 0.771, 20.709], [7.202, 1.76, 18.817], [7.16, 5.443, 17.163], [3.32, 9.856, 16.579], [8.074, 0.734, 15.277], [10.707, 9.613, 16.202], [6.654, 8.045, 16.856]]}, "run_times": ["melt and quench of 2 cells with the learned potential PET-MAD, 64 runs (170 atoms): 2,089 to 5,265 s each on 4 vCPUs (AMD EPYC, Intel Xeon).", "r²SCAN relaxation, 128 runs (170 atoms): 126 to 1,198 s each on 16 vCPUs (AMD EPYC, Intel Xeon).", "HSE06 single point, 4 runs (170 atoms): 763 to 935 s each on 16 vCPUs (Intel Xeon)."]}